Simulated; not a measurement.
{"formula": "Sr2CaRuO6", "space_group": "P2_1/c", "property": "plasma frequency and Fermi velocity", "method": {"name": "r²SCAN", "program": "The DFT code and BoltzTraP2 26.3.1", "known_error": "In our tests on 28 metals, its plasma frequencies missed the measured ones by 13% in the median and were mostly too high, most of all in the magnets Fe and FeSn, at 1.7 and 2.6 times the measured."}, "notes": ["BoltzTraP2 interpolated the bands from 534 irreducible k-points. The sums over the Fermi surface are at 300 K, without spin–orbit coupling. The plasma frequency is Drude's, unscreened. All electrons are taken to have one mean free path λ, which isn't calculated. Correlations that make electrons heavier are left out.", "These are the figures of the magnetic order that is given, and can change much with that order.", "The remaining notes are on the crystal's structure and ground state.", "Without a U, r²SCAN can turn an insulating oxide or halide with moments into a metal.", "r²SCAN can give a metal moments that are too large, or that the real one lacks, and can choose the wrong order."], "caution": "The crystal's structure or ground state is in some doubt; see the notes after the results.", "structure": {"cell": {"a": 5.737, "b": 5.834, "c": 9.93, "beta": 124.93}, "sites": [["Sr", "4e", 0.2594, 0.0438, 0.7492], ["Ca", "2a", 0, 0, 0], ["Ru", "2d", 0.5, 0, 0.5], ["O", "4e", 0.1952, 0.0215, 0.2724], ["O", "4e", 0.2721, 0.6906, 0.0402], ["O", "4e", 0.3584, 0.2329, 0.0436]], "relaxed_in": "r²SCAN", "starting_structure": "a calculated one from the Alexandria database"}, "values": {"plasma_frequency_eV": 0.81, "rms_fermi_velocity_1e5_m_per_s": 0.86, "resistivity_times_mean_free_path_1e-16_ohm_m2": 69.6, "lowest_plasma_frequency_eV": 0.71, "highest_plasma_frequency_eV": 0.91, "resistivity_times_mean_free_path_along_best_axis_1e-16_ohm_m2": 59.5, "resistivity_times_mean_free_path_along_worst_axis_1e-16_ohm_m2": 88.0, "spin_polarisation_of_current_percent": 100}, "ground_state": {"method": "r²SCAN", "program": "dft", "energy_above_hull_meV_per_atom": 0, "magnetic_order": "ferromagnetic", "kind_of_order_is_decided_in_this_method": false}, "notes_on_the_results": {"notes": ["The plasma frequency is 0.91 eV along b, 0.81 at 9° from a and 0.71 at 9° from the normal to the ab plane, with a root mean square of 0.81.", "The resistivity times λ is 59.5 × 10⁻¹⁶ Ω m² along b, 67.0 at 4° from a and 88.0 at 4° from the normal to the ab plane, with a harmonic mean of 69.6.", "The mean plasma frequency is 0.81 eV for the majority spin and 0.00 eV for the minority spin, which add in squares. In these sums the two spins have 0.46 and 0.00 states per eV and atom. With one relaxation time, the current's spin polarisation is 100%, in favour of the majority spin.", "The remaining notes are on the crystal's structure and ground state.", "The magnetic order is undecided, since the lowest states are too close to rank with confidence.", "The ground state leaves out spin–orbit coupling, which is strong on Ru, and can change or remove the moments, and with them the order and any gap."]}, "run_times": {"this_property": ["r²SCAN single point with band energies, 5 runs (20 atoms, 336 k-points, spin-polarised): from 40 s (bands at 84 k-points) to 2.1 min (bands at 320 k-points) on 16 vCPUs, summing to 6.8 min.", "BoltzTraP2, band interpolation and Boltzmann transport, 3 runs (20 atoms, 6 bands): from 3 s (84 irreducible k-points) to 4 s (534 irreducible k-points) on 4 vCPUs (AMD EPYC), summing to 10 s.", "Together these used 1.8 vCPU-hours."]}}